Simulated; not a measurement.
{"formula": "TiNi5", "space_group": "Cmmm", "property": "magnetic moments under pressure", "method": {"name": "r²SCAN, from cells of slightly less and more volume with the shape and atoms relaxed, at 0 K", "program": "dft", "known_error": "In our tests of r²SCAN on three strongly magnetic metals, the net moment's fall with pressure was within 12% of the measured one in two of them, but three times too small in YFe₂, and in 29 crystals whose d ln m/d ln V was 1 or more, another meta-GGA found no magnetic order in half, and typically differed by a factor of two in the rest."}, "caution": "The crystal's structure or ground state is in some doubt; see the notes after the results.", "structure": {"cell": {"a": 3.53, "b": 10.608, "c": 3.562}, "sites": [["Ti", "2a", 0, 0, 0], ["Ni", "2c", 0.5, 0, 0.5], ["Ni", "4i", 0, 0.3336, 0], ["Ni", "4j", 0, 0.1706, 0.5]], "relaxed_in": "r²SCAN", "starting_structure": "a calculated one from the Alexandria database"}, "values": {"log_moment_slope_with_log_volume": 3.65, "hydrostatic_bulk_modulus_GPa": 209}, "ground_state": {"method": "r²SCAN", "program": "dft", "energy_above_hull_meV_per_atom": 47, "magnetic_order": "ferromagnetic"}, "notes_on_the_results": {"notes": ["With 2% less and more volume (steps of 0.02 in ln V), and the shape and atoms relaxed, in the same magnetic order, the pressure changes by +4.37 and −4.00 GPa, which is a bulk modulus of 209 GPa. Each 1% of volume changes a by 0.34%, b by 0.33% and c by 0.33%.", "The integral of the spin density's size, which is 0.36 μB per atom, changes by −7.95% when squeezed and by +6.64% when stretched, so d ln m/d ln V is 3.65. The net moment changes by −0.096 and +0.072 μB per formula unit.", "The remaining notes are on the crystal's structure and ground state.", "DFT often gives a metal weak moments that the real one lacks, so this one's may not be real."]}, "run_times": {"this_property": ["r²SCAN relaxation in a fixed cell, 6 runs (6 atoms, 1,344 k-points, spin-polarised): from 14 s to 20 s (both of those: 3 steps) on 16 vCPUs, summing to 1.8 min."]}}